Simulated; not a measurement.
{"formula": "Li3YNp2Se6", "space_group": "C2/m", "property": "orbital make-up of the electronic states", "method": {"name": "r²SCAN, with Löwdin's projections of the states", "program": "our DFT code", "known_error": "In our tests on 61 crystals, our DFT code and VASP agreed within 0.05 eV on a centre and 1 point on a share nine times in ten, but another choice of orbitals often changes a share by 10 to 60% of itself, and typically moves a centre by 0.1 eV, or by 0.3 for an early metal's d and 0.7 for a metal's p."}, "notes": ["Our DFT code projects the states on free atoms' orbitals, made orthogonal by Löwdin's method, and our own script averages over energy, so counts and shares are approximate.", "A shell's centre is the mean energy of the middle 80% of its filled states, over all its element's atoms, and its marks are the means around their 10% and 90% points. Its count includes its share of the bonds, so a formally empty shell has one too.", "In reality the 5f states of Np are much changed by spin–orbit coupling and by correlation, which are left out, so their figures are only a rough guide.", "The shares of the highest filled and the lowest empty state are means over any states that are degenerate with them. Those within 0.3 eV can differ, since a flatter band nearby can outweigh that state.", "The rest of the states lies in shells that aren't named, such as most elements' outer s, or in no orbital, as between the atoms. Most metals' empty p shells aren't projected on, so their neighbours' counts and shares take in part of that weight.", "The d shells of Y and Np are wide enough to take in part of the neighbours' states, so their weight in the filled states can be too high.", "These states are calculated without spin–orbit coupling, which would split Se 4p.", "The remaining notes are on the crystal's structure and ground state.", "A partly filled 5f shell has several states in r²SCAN, and a calculation can end in one that is up to 0.1 eV per atom above the lowest, with another gap and another ranking of the magnetic orders.", "The ground state's moments on neptunium are the spins alone, without the orbital moments that spin–orbit coupling brings. The real moments on neptunium, and their order, may be quite different, or they may vanish.", "r²SCAN puts the filled 5f levels of neptunium too high and the empty ones too low, so the real gap may be much wider than r²SCAN's.", "With spin–orbit coupling a gap in r²SCAN is usually too narrow, so it needn't be nearer the real one than the gap without.", "r²SCAN can choose the wrong magnetic order, or give one to a crystal that really has none."], "caution": "The crystal's structure or ground state is in some doubt; see the notes after the results.", "structure": {"cell": {"a": 7.191, "b": 12.459, "c": 6.91, "beta": 110.24}, "sites": [["Li", "2a", 0, 0, 0], ["Li", "4g", 0, 0.3364, 0], ["Y", "2d", 0, 0.5, 0.5], ["Np", "4h", 0, 0.167, 0.5], ["Se", "4i", 0.2578, 0, 0.7536], ["Se", "8j", 0.2519, 0.1631, 0.2449]], "relaxed_in": "r²SCAN", "starting_structure": "a calculated one from the Alexandria database"}, "values": {"filled_shells": {"Y 4d": {"electrons_per_atom": 1.8, "centre_eV": null, "lower_mark_eV": null, "upper_mark_eV": -1.9}, "Np 6d": {"electrons_per_atom": 2.0, "centre_eV": null, "lower_mark_eV": null, "upper_mark_eV": -2.2}, "Np 5f": {"electrons_per_atom": 4.2, "centre_eV": -0.81, "lower_mark_eV": -2.2, "upper_mark_eV": -0.4}, "Se 4p": {"electrons_per_atom": 4.8, "centre_eV": -3.07, "lower_mark_eV": -4.3, "upper_mark_eV": -2.0}}, "shares_within_0.3_eV_of_the_valence_band_top_percent": {"Np 5f": 68, "Se 4p": 25, "Np 6d": 3, "Y 4d": 2, "the rest": 1}, "shares_within_0.3_eV_of_the_conduction_band_bottom_percent": {"Np 6d": 54, "Y 4d": 23, "Se 4p": 10, "Np 5f": 5, "the rest": 7}, "shares_of_the_highest_filled_state_percent": {"Np 5f": 60, "Se 4p": 37, "Np 6d": 1, "the rest": 1}, "shares_of_the_lowest_empty_state_percent": {"Np 6d": 59, "Y 4d": 25, "Se 4p": 9, "the rest": 7}, "other_spins_edge_below_the_valence_band_top_eV": 1.54, "other_spins_edge_above_the_conduction_band_bottom_eV": 0.41, "top_and_bottom_have_opposite_spins": false}, "ground_state": {"method": "r²SCAN", "program": "our DFT code", "energy_above_hull_meV_per_atom": 11, "magnetic_order": "ferromagnetic"}, "notes_on_the_results": {"notes": ["Part of Y 4d lies far down, among the s bands, which pull its lower mark down to −11.3 eV, and can pull its centre too, which comes out at −3.90 eV, so neither is given as a value.", "Part of Np 6d lies far down, among the s bands, which pull its lower mark down to −13.1 eV, and can pull its centre too, which comes out at −4.49 eV, so neither is given as a value.", "Energies are from the valence-band top, and states are counted down to −12 eV, or −17 for Y 4d, Np 6d and Se 4p. A shell may have gaps between its marks, so its centre is a mean and needn't be a level. Weight in a distant band can pull a mark far out, and the centre too.", "The remaining notes are on the crystal's structure and ground state.", "The gap depends on the magnetic order: on the k-points of the final runs in r²SCAN, an order with opposed spins at +1.2 meV per Np has a gap about 0.4 eV wider than the given order's."]}, "run_times": {"this_property": ["Our DFT code, r²SCAN single point with density of states (12 atoms, 5×5×5 k-mesh, 900-point k-mesh for the density of states, spin-polarised): 2.0 min on 16 vCPUs (Intel Xeon)."]}}